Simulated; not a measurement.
{"formula": "Cu2ZnSiTeS3", "space_group": "Cm", "property": "spin–orbit splittings at the band edges", "method": {"name": "r²SCAN with spin–orbit coupling", "program": "dft", "known_error": "In our tests on 11 semiconductors with no atom heavier than tellurium, r²SCAN's split-off energies were typically 5% under the measured ones (in Carrier and Wei, arXiv:cond-mat/0403409), while its gaps are usually too narrow, and its spin splittings have had only one test against measurement (Sakano et al., arXiv:1205.3005)."}, "notes": ["The bands, and so the gap, were made self-consistent with spin–orbit coupling, with no atom moved.", "Coordinates of k are in the reciprocal axes of the conventional cell.", "The remaining notes are on the crystal's structure and ground state.", "r²SCAN puts Cu's and Ag's filled d levels too high, so such a compound's gap is typically 0.6 to 1.1 eV too narrow, and can close."], "values": {"r²SCAN_gap_without_the_coupling_eV": 1.17, "r²SCAN_gap_with_the_coupling_eV": 1.17, "valence_top_at": "near k = (0.67, 0, −0.17)", "conduction_bottom_at": "Γ", "valence_spin_splitting_meV": 7, "conduction_spin_splitting_meV": 0, "conduction_spin_splitting_coefficient_α_eV_Å": 0.22}, "structure": {"cell": {"a": 7.723, "b": 7.565, "c": 6.612, "beta": 124.77}, "sites": [["Cu", "4b", 0, 0.2187, 0], ["Zn", "2a", 0.4912, 0, 0.46], ["Si", "2a", 0.9632, 0, 0.4617], ["Te", "2a", 0.3554, 0, 0.7403], ["S", "2a", 0.8618, 0, 0.7052], ["S", "4b", 0.3581, 0.2681, 0.2246]], "relaxed_in": "r²SCAN", "starting_structure": "a calculated one from the Open Quantum Materials Database"}, "ground_state": {"method": "r²SCAN", "program": "dft", "energy_above_hull_meV_per_atom": 50, "magnetic_order": "none"}, "notes_on_the_results": {"notes": ["Without the coupling, neither edge is a threefold level that lies clear of the other bands, so no split-off energy is given.", "Spins at the valence edge: the band's two branches lie 7.3 meV apart. The edge is a valley away from the k-points at which time reversal makes them meet, so it has no linear coefficient. Of such points the band comes nearest to the edge at Γ, 26 meV lower, near which its branches part by 2αk, with α of 0.15 eV Å along [0 1 0], 0.05 along [2 0 −3], and next to nothing at right angles to both.", "Spins at the conduction edge: the band's two branches lie within 1 meV of each other. Near Γ they part by 2αk, with a linear coefficient α of 0.22 eV Å roughly along [3 0 −1], 0.11 along [0 1 0], and next to nothing at right angles to both. The spins circle round the point at right angles to k, in Rashba's pattern. Their component along any one axis makes up at most 78% of their squared length, with each direction of k weighted by its splitting squared. By the same measure, Rashba's pattern makes up 91%."]}, "run_times": {"this_property": ["r²SCAN+SOC single point with band energies (8 atoms, 60 k-points, with a search for the band edges over many further k-points): 28 s on 16 vCPUs (AMD EPYC)."]}}